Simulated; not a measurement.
{"formula": "NH4Zn4(NH3)(PO4)3", "space_group": "P-1", "property": "band gap", "method": {"name": "HSE06, without phonons or spin–orbit coupling, but for the values that name the coupling", "program": "dft", "known_error": "In our tests on crystals other than halides to which it gave 4 to 6 eV, HSE06 missed 14 measured band gaps by 0.4 eV on average, nearly always too narrow, and 28 edges of absorption by as much, either way."}, "notes": ["Coordinates of k are in the reciprocal axes of the conventional cell."], "structure": {"cell": {"a": 5.18, "b": 7.979, "c": 15.908, "alpha": 94.11, "beta": 92.96, "gamma": 108.45}, "sites": [["Zn", "2i", 0.091, 0.4248, 0.1147], ["Zn", "2i", 0.1771, 1.0048, 0.892], ["Zn", "2i", 0.2145, 0.8348, 0.5401], ["Zn", "2i", 0.3852, 0.3643, 0.3702], ["P", "2i", 0.1788, 0.7581, 0.7267], ["P", "2i", 0.2141, 0.7974, 0.0516], ["P", "2i", 0.3696, 0.2421, 0.5621], ["O", "2i", 0.0164, 0.736, 0.6381], ["O", "2i", 0.0128, 0.6298, 0.081], ["O", "2i", 0.0333, 0.5966, 0.7727], ["O", "2i", 0.0637, 0.2096, 0.549], ["O", "2i", 0.15, 0.7939, 0.9539], ["O", "2i", 0.1769, 0.9632, 0.0967], ["O", "2i", 0.1804, 0.9338, 0.7732], ["O", "2i", 0.431, 0.0726, 0.585], ["O", "2i", 0.4725, 0.7654, 0.7123], ["O", "2i", 0.4884, 0.7087, 0.5221], ["O", "2i", 0.5014, 0.3859, 0.6337], ["O", "2i", 0.5087, 0.797, 0.0672], ["N", "2i", 0.171, 0.8496, 0.2783], ["N", "2i", 0.4551, 0.4005, 0.1104], ["H", "2i", 0.023, 0.9089, 0.2841], ["H", "2i", 0.0862, 0.7145, 0.2698], ["H", "2i", 0.2713, 0.8971, 0.2269], ["H", "2i", 0.3087, 0.8835, 0.3315], ["H", "2i", 0.3963, 0.4856, 0.9003], ["H", "2i", 0.4542, 0.3058, 0.0638], ["H", "2i", 0.4887, 0.6394, 0.834]], "relaxed_in": "r²SCAN", "starting_structure": "a calculated one from the Materials Project"}, "values": {"band_gap_eV": 5.79, "gap_type": "indirect", "valence_top_at": "zone-boundary point k = (0.5, 0, −0.5)", "conduction_bottom_at": "Γ", "least_direct_gap_eV": 5.87, "least_direct_gap_at": "Γ", "band_gap_with_spin_orbit_eV": 5.79}, "ground_state": {"method": "r²SCAN", "program": "dft", "energy_above_hull_meV_per_atom": 0, "band_gap_eV": 4.47, "magnetic_order": "none"}, "notes_on_the_results": {"notes": ["Spin–orbit coupling doesn't change the gap in r²SCAN on this structure, and so is taken not to change HSE06's."]}, "run_times": {"this_property": ["HSE06 single point with band energies (56 atoms, 12 k-points, bands at 6 k-points): 60 s on 32 vCPUs (AMD EPYC).", "r²SCAN+SOC single point with band energies (56 atoms, 20 k-points, with a search for the band edges over many further k-points): 29 s on 16 vCPUs (AMD EPYC).", "Together these used 40 vCPU-minutes.", "Of these, the runs added for a study of the band edges with spin–orbit coupling (methods run: r²SCAN+SOC) used 7.7 vCPU-minutes.", "A calculation may also rest on runs that weren't added for it."]}}